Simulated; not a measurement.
{"formula": "Na2O", "space_group": "Fm-3m", "property": "refractive index and optical absorption", "method": {"name": "r²SCAN by independent particles, moved to HSE06's gap, without excitons, local fields, phonons or spin–orbit coupling", "program": "dft", "known_error": "In our tests on 54 crystals with direct gaps over 1.2 eV, it missed the refractive index measured below the gap by 3% on average, while Abbe numbers were about a quarter too high, and absorption near the edge was often only half the measured."}, "notes": ["The onsets share the error of HSE06's gap. In our tests on 150 semiconductors to which it gave 1 to 4 eV, HSE06 missed the measured gap by 0.3 eV on average, and was up to about 1 eV too narrow in ionic ones.", "The remaining notes are on the crystal's structure and ground state.", "The gap in r²SCAN is typically 20 to 30% too narrow, by our tests."], "structure": {"cell": {"a": 5.498}, "sites": [["Na", "8c", 0.25, 0.25, 0.25], ["O", "4a", 0, 0, 0]], "relaxed_in": "r²SCAN", "starting_structure": "a measured one from the Crystallography Open Database"}, "values": {"refractive_index_at_long_wavelengths": 1.63, "electronic_permittivity": 2.67, "refractive_index_at_589_nm": 1.69, "abbe_number": 15, "onset_of_direct_absorption_at_1_per_μm_eV": 3.5, "onset_above_band_gap_eV": 0.01, "onset_of_direct_absorption_at_10_per_μm_eV": 3.89, "direct_absorption_at_589_nm_per_μm": 0, "efficiency_of_an_ideal_solar_cell_0.5_μm_thick_by_direct_absorption_percent": 1.2}, "ground_state": {"method": "r²SCAN", "program": "dft", "energy_above_hull_meV_per_atom": 0, "magnetic_order": "none"}, "notes_on_the_results": {"notes": ["Every transition is moved up by 0.87 eV, which makes the least direct gap 3.50 eV, as in HSE06. That is also its band gap, to within 0.02 eV.", "The transition across r²SCAN's least direct gap, at Γ, is allowed: its Kane energy 2|p|²/m is 4.95 eV, as a mean over polarisations. That is summed over the 3 transitions within about 0.03 eV of the lowest.", "Up to 11 eV, the mean ε₂, smoothed, has peaks of 3.2 at 6.5 eV, 3.2 at 7.6 eV and 1.7 at 9.9 eV."]}, "run_times": {"this_property": ["HSE06 single point with band energies (3 atoms, 6×6×6 k-mesh, bands at 2 k-points): 5 s on 16 vCPUs (AMD EPYC).", "r²SCAN single point with independent-particle optics, 2 runs (3 atoms, 7×7×7 k-mesh): 2 s (1 k-point for the optics, 6 empty bands) and 4 s (10 empty bands) on 4 vCPUs (AMD EPYC).", "Together these used 1.7 vCPU-minutes."]}}